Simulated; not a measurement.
{"formula": "Li8TaNb7O24", "space_group": "R3", "property": "point defect", "of": {"defect": "W on Nb's site", "site": ["Nb", "9b", 0.1666, 0.8334, 0.1135]}, "method": {"name": "HSE06 supercell at one k-point, with the atoms relaxed from where r²SCAN left them after a search in PBEsol, and corrected for its size, with r²SCAN's changes of energy in a larger supercell of 160 atoms", "program": "VASP 6.6.1, with our DFT code for the band gap and the permittivities, and pydefect 0.10.1 for the correction", "known_error": "Twenty donors' levels were 0.13 eV from measured ones on average, but the eight deeper than 0.1 eV were 0.3 off and the worst 1.2; those tests had no larger supercell and no relaxation in the hybrid."}, "notes": ["Where W has a partly filled d or f shell, its levels are less sure, since its starting structures and spins are r²SCAN's, and a hybrid too can misplace such a shell.", "But for a few atoms, the crystal's cell is nearly 4 copies of a smaller one. The smaller cell's bands and phonon branches are folded into this one's zone, so a gap may be direct, or a state or mode lie at Γ, only by that folding.", "Only the nearest neighbours are listed, so longer bonds may be left out. An element's sites are numbered in the order in which the structure lists them.", "In such a compound of Nb and Ta, HSE06's gap may be too wide as well as too narrow, and the levels' depths err with it.", "The remaining notes are on the crystal's structure and ground state.", "In a wide-gap oxide of Ti, V, Nb, Ta, Mo or W, the gap in r²SCAN is typically 0 to 15% below the measured edge of absorption, by our tests."], "caution": "Some of these results are doubtful; see the notes after them.", "structure": {"cell": {"a": 10.274, "c": 13.874}, "sites": [["Li", "3a", 0, 0, 0], ["Li", "3a", 0, 0, 0.4978], ["Li", "9b", 0.0001, 0.4999, 0.4984], ["Li", "9b", 0.1666, 0.8326, 0.3323], ["Ta", "3a", 0, 0, 0.7836], ["Nb", "3a", 0, 0, 0.2802], ["Nb", "9b", 0.0021, 0.5017, 0.281], ["Nb", "9b", 0.1666, 0.8334, 0.1135], ["O", "9b", 0.0222, 0.1717, 0.2171], ["O", "9b", 0.022, 0.3508, 0.7168], ["O", "9b", 0.0225, 0.6721, 0.2174], ["O", "9b", 0.0237, 0.8515, 0.7173], ["O", "9b", 0.1494, 0.4777, 0.217], ["O", "9b", 0.1497, 0.6719, 0.7173], ["O", "9b", 0.1616, 0.0185, 0.8834], ["O", "9b", 0.1615, 0.1445, 0.3839]], "relaxed_in": "r²SCAN", "starting_structure": "an ordered model of a disordered alloy, made by putting other elements into a structure from the Materials Project or the Crystallography Open Database and relaxing it with the learned potential PET-OMat"}, "values": {"host_band_gap_eV": 5.13, "stable_charges": null, "transition_levels": [{"charges": "+1/0", "above_valence_band_eV": 4.18, "below_conduction_band_eV": 0.95}], "capture_of_a_carrier": {"charge_before": 0, "captures": "hole", "zero_phonon_line_eV": 4.18, "relaxation_energy_eV": 0.96, "mean_phonon_energy_meV": 84, "huang_rhys_factor": 11.4, "classical_barrier_to_nonradiative_capture_eV": 2.69, "emission_peak_if_radiative_eV": 3.22, "emission_width_at_300_K_eV": 0.7}}, "ground_state": {"method": "r²SCAN", "program": "our DFT code", "energy_above_hull_meV_per_atom": 0, "magnetic_order": "none"}, "notes_on_the_results": {"notes": ["Charges from +1 to −3 were calculated, in a supercell of 80 atoms whose images lie 10.3 Å apart. There, at one mean-value k-point, away from Γ, VASP relaxed 80 defect structures with PBEsol, and then, with r²SCAN, the best at each charge that the defect held. A relaxation stops, often at its first step in the second functional, once it is predicted to gain under 4 meV more in the first or 8 meV in the second, and that gain is counted. One that runs out of steps may have up to 50 meV left. The size correction (after Kumagai and Oba) uses a static permittivity of 25 to 40 by axis. Each of three sites of Nb had its own search through the charges. The numbers here are for the site Nb3, on which the defect costs least in r²SCAN, to within 0.05 eV, at a charge of 0.", "VASP then relaxed the perfect cell and five of the defect's structures in HSE06, on the same lattice. The perfect cell's atoms moved by up to 0.03 Å, which gained 0.15 eV, and the defect's structures were given the same moves beforehand. The valence-band top is the perfect cell's highest level, moved by r²SCAN's step from its k-point to the true top. The gap of 5.13 eV is HSE06's by our DFT code on r²SCAN's structure, plus the 0.09 eV by which relaxing widened it at the cell's k-point. These values leave out spin–orbit coupling, which narrows the ground state's gap by 0.05 eV.", "The study in r²SCAN has these doubts. At a charge of −3, but for the move of the conduction-band bottom to HSE06's, electrons are bound hardly more deeply than in the perfect crystal, if at all, and may lie on the host. So that charge isn't counted. Whether a charge more negative than −1 is stable isn't known, since that turns on an energy that this method can't give. The hybrid started only from its structures, so a level beside a charge of −3 isn't settled here either.", "A charge of −2 or −3 isn't counted, since its last carriers may belong to the host, and stay near the defect only in so small a cell. But it may be a real state of the defect.", "At a charge of −1 it was run only without spin, between two states that have spin. So a lower state there may have been missed, and the level that skips it isn't settled.", "With r²SCAN, VASP also relaxed the states that are stable or nearly so in a larger supercell, of 160 atoms whose images lie 12.7 Å apart, and corrected them likewise. That changed their energies by +0.01 eV at +1, +0.05 eV at 0, +0.08 eV at −1, +0.08 eV at −2 and +0.20 eV at −3. HSE06 wasn't run in that cell, and its energies at those charges are given the same changes.", "As the Fermi level rises through the gap, the defect's charge seems to go from +1 to 0, then −2, then −3. (+1/0) lies 4.18 eV above the valence-band top and 0.95 eV below the conduction-band bottom. (0/−2) isn't settled, and came out 4.54 eV above the valence-band top and 0.59 eV below the conduction-band bottom. It takes more than one electron at once, but there the charge −1 lies 0.01 eV higher, so near that a negative U isn't shown. (−2/−3) isn't settled, and came out 4.61 eV above the valence-band top and 0.52 eV below the conduction-band bottom.", "Counting from the valence-band top, the study from r²SCAN's energies, in HSE06's gap of 5.04 eV on r²SCAN's structure, has (+1/0) at 4.24 eV; (0/−1) at 4.38 eV; (−1/−3) at 4.85 eV. Not all of that study's levels are settled.", "At a charge of +1, it has 6 O at 1.81 to 2.06 Å, where Nb had 6 O at 1.86 to 2.13 Å. At a charge of 0, with one unpaired electron and 68% of the atoms' spin on one W, it has 6 O at 1.81 to 2.04 Å, where Nb had 6 O at 1.86 to 2.13 Å. At a charge of −2, with one unpaired electron and 82% of the atoms' spin on eight Nb, it has 6 O at 1.83 to 2.05 Å, where Nb had 6 O at 1.86 to 2.13 Å. At a charge of −3, it has 6 O at 1.82 to 2.03 Å, where Nb had 6 O at 1.86 to 2.13 Å.", "The defect's own relaxation in HSE06 gained 0.02 eV at +1, 0.09 eV at 0, 0.04 eV at −1, 0.04 eV at −2 and 0.05 eV at −3. At a charge of −3 a carrier has a wide orbital, which in so small a cell gains up to 0.15 eV too much by exchange with itself, so it may be bound that much less.", "At a charge of 0 the defect can capture a hole from the valence-band top, which frees 4.18 eV. The atoms then move, by 1.9 amu^½ Å in mass-weighted distance, and give 0.96 eV to phonons, so the emission peaks at 3.22 eV. Of that relaxation, 0.36 eV is the correction for the cell's size, mostly for the ions' polarisation beyond it. The motion and its forces are only those within the cell. By the forces that set off that motion, the phonons' mean energy is 84 meV, and so the Huang–Rhys factor is 11. That makes the band 0.67 eV wide at half its height in the cold, and 0.70 eV at 300 K. The two states' parabolas cross 2.7 eV up, which is the classical barrier to capture without light. Any error in HSE06's gap passes into these energies. Stiff modes rule the phonons' mean energy, so the Huang–Rhys factor is a lower bound. In our one test, HSE06 put the emission of C in GaN 0.6 eV too low.", "The levels on the other sites are only for information, and are from r²SCAN's energies in the first supercell, counted from HSE06's valence-band top. On Nb1 it costs as much in mid-gap, and has (+1/0) at 4.20 eV; (0/−2) at 4.73 eV, though not all of that is settled. On Nb2 it costs 0.03 eV more in mid-gap, and has (+1/0) at 4.20 eV."]}, "run_times": {"this_property": ["Our DFT code, HSE06 single point with band energies (40 atoms, 3×3×3 k-mesh, bands at 6 k-points): 4.4 min on 16 vCPUs (AMD EPYC).", "Our DFT code, r²SCAN single point with band energies (40 atoms, 54 k-points, bands at 4 k-points): 17 s on 16 vCPUs (AMD EPYC).", "Our DFT code, r²SCAN DFPT Γ-point phonons, permittivity and Born charges with their ground state (40 atoms, 3×3×3 k-mesh, further k-points of its own for the field's response): 2.0 min on 16 vCPUs (AMD EPYC).", "pydefect, finite-size charge corrections, 96 runs: 1 to 3 s each on 4 vCPUs, summing to 3.8 min.", "Its runs, timed or not, include those on the perfect crystal, and the semilocal search for the defect's structures."]}}